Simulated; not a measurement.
{"formula": "AuRhF6", "space_group": "C2/m", "property": "orbital make-up of the electronic states", "method": {"name": "r²SCAN+rVV10, with Löwdin's projections of the states", "program": "our DFT code", "known_error": "In our tests on 61 crystals, our DFT code and VASP agreed within 0.05 eV on a centre and 1 point on a share nine times in ten, but another choice of orbitals often changes a share by 10 to 60% of itself, and typically moves a centre by 0.1 eV, or by 0.3 for an early metal's d and 0.7 for a metal's p."}, "notes": ["Our DFT code projects the states on free atoms' orbitals, made orthogonal by Löwdin's method, and our own script averages over energy, so counts and shares are approximate.", "A shell's centre is the mean energy of the middle 80% of its filled states, over all its element's atoms, and its marks are the means around their 10% and 90% points. Its count includes its share of the bonds, so a formally empty shell has one too.", "What a shell has below the lowest energy that is counted, as in the 2s bands of N, O and F, is left out, so its count can be short.", "Energies are from the valence-band top, and states are counted down to −12 eV. A shell may have gaps between its marks, so its centre is a mean and needn't be a level. Weight in a distant band can pull a mark far out, and the centre too.", "The shares of the highest filled and the lowest empty state are means over any states that are degenerate with them. Those within 0.3 eV can differ, since a flatter band nearby can outweigh that state.", "The rest of the states lies in shells that aren't named, such as most elements' outer s, or in no orbital, as between the atoms. Most metals' empty p shells aren't projected on, so their neighbours' counts and shares take in part of that weight.", "These states are calculated without spin–orbit coupling, which would split Au 5d."], "caution": "The crystal's structure or ground state is in some doubt; see the notes after the results.", "structure": {"cell": {"a": 5.124, "b": 7.835, "c": 5.096, "beta": 95.86}, "sites": [["Au", "2a", 0, 0, 0], ["Rh", "2d", 0, 0.5, 0.5], ["F", "4i", 0.178, 0, 0.6744], ["F", "8j", 0.1743, 0.3416, 0.7465]], "relaxed_in": "r²SCAN+rVV10", "starting_structure": "a calculated one from the Alexandria database"}, "values": {"filled_shells": {"Au 5d": {"electrons_per_atom": 9.0, "centre_eV": -2.65, "lower_mark_eV": -6.0, "upper_mark_eV": -0.8}, "Rh 4d": {"electrons_per_atom": 6.8, "centre_eV": -2.58, "lower_mark_eV": -6.4, "upper_mark_eV": -0.1}, "F 2p": {"electrons_per_atom": 5.5, "centre_eV": -4.18, "lower_mark_eV": -6.5, "upper_mark_eV": -1.7}}, "shares_within_0.3_eV_of_the_valence_band_top_percent": {"Rh 4d": 61, "F 2p": 33, "Au 5d": 4, "the rest": 2}, "shares_within_0.3_eV_of_the_conduction_band_bottom_percent": {"Au 5d": 37, "F 2p": 36, "Rh 4d": 22, "the rest": 5}, "shares_of_the_highest_filled_state_percent": {"Rh 4d": 52, "F 2p": 34, "Au 5d": 12, "the rest": 2}, "shares_of_the_lowest_empty_state_percent": {"Au 5d": 37, "F 2p": 34, "Rh 4d": 22, "the rest": 6}}, "ground_state": {"method": "r²SCAN+rVV10", "program": "our DFT code", "energy_above_hull_meV_per_atom": 102, "magnetic_order": "none"}, "notes_on_the_results": {"notes": ["The remaining notes are on the crystal's structure and ground state.", "In r²SCAN+rVV10, a gap as narrow as this crystal's is often half the real one, or less."]}, "run_times": {"this_property": ["Our DFT code, r²SCAN+rVV10 single point with density of states (8 atoms, 294 k-points, 1,859-point k-mesh for the density of states): 22 s on 16 vCPUs (AMD EPYC)."]}}